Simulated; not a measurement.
{"formula": "Ba8RhAs3Br4", "space_group": "R-3m", "property": "Bader charges", "method": {"name": "r²SCAN+rVV10, with Bader's analysis of the density", "program": "our DFT code", "known_error": "In our tests on over 100 crystals, our DFT code's and VASP's mean charges of an element differed by 0.01 e in the median, and by about 0.3 e at most, in perchlorates, where our DFT code's match a calculation with all the electrons."}, "notes": ["A Bader charge is not an oxidation state: in a salt it's usually smaller, and in an alloy it also counts how the atoms share the space.", "Our own script averages the atoms' charges, and gives any maximum of the density on a bond between two like atoms of a non-metal or metalloid to those atoms.", "The remaining notes are on the crystal's structure and ground state.", "In our tests on compounds of Rh, Ir, Pd, Pt or Au with oxygen or a halogen, the gap in r²SCAN+rVV10 was typically 30 to 50% narrower than HSE06's, which may itself be too wide."], "values": {"mean_charges_e": {"Ba": 1.32, "Rh": -1.61, "As": -1.84, "Br": -0.86}, "mean_basin_volumes_Å3": {"Ba": 30.1, "Rh": 40.6, "As": 45.7, "Br": 43.8}}, "structure": {"cell": {"a": 9.37, "c": 23.418}, "sites": [["Ba", "6c", 0, 0, 0.2593], ["Ba", "18h", 0.162, 0.838, 0.0714], ["Rh", "3a", 0, 0, 0], ["As", "9e", 0.5, 0, 0], ["Br", "3b", 0, 0, 0.5], ["Br", "9d", 0.5, 0, 0.5]], "relaxed_in": "r²SCAN+rVV10", "starting_structure": "a calculated one from the Alexandria database"}, "ground_state": {"method": "r²SCAN+rVV10", "program": "our DFT code", "energy_above_hull_meV_per_atom": 0, "magnetic_order": "none"}, "run_times": {"this_property": ["Our DFT code, r²SCAN+rVV10 single point with Bader charges (16 atoms, 4×4×4 k-mesh): 32 s on 4 vCPUs (AMD EPYC)."]}}